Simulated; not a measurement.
{"formula": "CoRh2O4", "space_group": "Fd-3m", "property": "Raman spectrum", "method": {"name": "harmonic modes at Γ, from force constants by displacements in r²SCAN+U, and Raman tensors by perturbation theory in PBEsol, with Placzek's formula for a powder's areas at 532 nm and 300 K, off resonance", "program": "The DFT code, with our own scripts for the modes, their symmetries and their areas", "known_error": "In our tests on 11 magnets with a gap, ten of them with a U, half of 62 measured Raman lines were met within 1.2%, and nine in ten within 3.8%."}, "notes": ["Strongest means of largest area. Widths aren't calculated, and a narrow line may stand taller.", "At third order the DFT code takes a magnet only in a GGA without a U, whose gap is usually far too narrow, and the response may then be several times too large. So the lines' areas, the permittivity and any longitudinal frequency are unsettled, and nothing that rests on them counts as a value.", "Only a few kinds of bond are examined in naming a mode's motion, so it may also stretch others.", "Scattering by magnons is left out.", "The remaining notes are on the crystal's structure and ground state.", "In our tests on oxides, the gap in r²SCAN with a U missed measured ones by 0.5 eV on average, and was about as often too wide as too narrow.", "r²SCAN+U can choose the wrong magnetic order, or give one to a crystal that really has none."], "caution": "Some of these results are doubtful; see the notes after them.", "structure": {"origin_choice": 2, "cell": {"a": 8.528}, "sites": [["Co", "8a", 0.125, 0.125, 0.125], ["Rh", "16d", 0.5, 0.5, 0.5], ["O", "32e", 0.26, 0.26, 0.26]], "relaxed_in": "r²SCAN+U (U = 2.3 eV on Co)", "starting_structure": "a calculated one from the Materials Project"}, "values": {"lines_allowed_by_symmetry": 5, "strongest_line_cm-1": null, "strongest_line_percent_of_area": null, "strongest_line_efficiency_1e-9_per_cm_per_sr": null, "total_efficiency_1e-9_per_cm_per_sr": null, "lines": [{"frequency_cm-1": 187, "symmetry": "T2g", "area_percent_of_strongest": null, "kinetic_energy_and_motion": "Co 94%"}, {"frequency_cm-1": 481, "symmetry": "Eg", "area_percent_of_strongest": null, "kinetic_energy_and_motion": "O 100%; stretches Rh–O"}, {"frequency_cm-1": 505, "symmetry": "T2g", "area_percent_of_strongest": null, "kinetic_energy_and_motion": "O 96%; stretches Rh–O"}, {"frequency_cm-1": 553, "symmetry": "T2g", "area_percent_of_strongest": null, "kinetic_energy_and_motion": "O 98%; stretches Rh–O and Co–O"}, {"frequency_cm-1": 614, "symmetry": "A1g", "area_percent_of_strongest": null, "kinetic_energy_and_motion": "O 100%; stretches Co–O and Rh–O"}], "optical_modes_by_where_symmetry_allows_them": {"Raman": "A1g + Eg + 3T2g", "infrared": "4T1u", "neither Raman nor infrared": "2A2u + 2Eu + T1g + 2T2u"}, "mean_electronic_permittivity_in_PBEsol": null}, "ground_state": {"method": "r²SCAN+U", "program": "dft", "energy_above_hull_meV_per_atom": 0, "magnetic_order": "antiferromagnetic"}, "notes_on_the_results": {"notes": ["Those differ slightly, which adds to the error of any difference between the runs, and can by itself fail a check.", "By the unsettled areas, the line of largest area, at 614 cm⁻¹ and of symmetry A1g, has an efficiency of 455122 × 10⁻⁹ per cm and steradian, and 63% of the area of all the lines. Together, they have 723888 × 10⁻⁹ per cm and steradian.", "In the vibration at 614 cm⁻¹, with the largest move of an atom taken as 0.1 Å, the first-order changes of length include +0.10 Å for Co–O (1.99 Å long) and −0.05 Å for Rh–O (2.05 Å long).", "The Raman tensors hadn't quite settled with the k-points and the real-space grids. The DFT code bounds their error by 21% of the largest entry, and a strength goes as their square.", "With a least direct gap of only 0.35 eV in PBEsol, the Raman strengths are rough, and in our test a gap of 1.2 eV gave ZnO the wrong strongest line. They grow fast as a gap narrows, so any error in the gap shows in them, and a laser of 2.33 eV that is near the real gap, or above it, gives other strengths, by resonance.", "A separate calculation of its harmonic spectrum, by frozen waves, found no imaginary mode at its own wavevectors."]}, "run_times": {"this_property": ["r²SCAN+U finite-difference Γ-point phonons with their ground state (14 atoms, 5×5×5 k-mesh, spin-polarised): 3.5 min on 16 vCPUs (AMD EPYC).", "PBEsol single point (14 atoms, 4×4×4 k-mesh, spin-polarised): 4 s on 4 vCPUs (AMD EPYC).", "PBEsol DFPT Raman tensors and χ⁽²⁾ with their ground state, 3 runs (14 atoms, spin-polarised): from 31 min (4×4×4 k-mesh, 8×8×8 k-mesh for the field's response in a reduced basis) to 89 min (7×7×7 k-mesh, 12×12×12 k-mesh for the field's response in a reduced basis) on 16 vCPUs (AMD EPYC), summing to 3.0 h.", "PBEsol single point, 2 runs (14 atoms, spin-polarised): 11 s (4×4×4 k-mesh) and 26 s (6×6×6 k-mesh) on 4 vCPUs (AMD EPYC).", "PBEsol single point with band energies, 2 runs (14 atoms, 6×6×6 k-mesh, spin-polarised): 34 s (bands at 12 k-points) and 49 s (bands at 48 k-points) on 4 vCPUs (AMD EPYC).", "Together these used 48 vCPU-hours."]}}